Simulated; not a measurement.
{"formula": "KAu2O4", "space_group": "I4_1/a", "property": "Bader charges", "method": {"name": "r²SCAN, with Bader's analysis of the density", "program": "our DFT code", "known_error": "In our tests on over 100 crystals, our DFT code's and VASP's mean charges of an element differed by 0.01 e in the median, and by about 0.3 e at most, in perchlorates, where our DFT code's match a calculation with all the electrons."}, "notes": ["A Bader charge is not an oxidation state: in a salt it's usually smaller, and in an alloy it also counts how the atoms share the space.", "Our own script averages the atoms' charges, and gives any maximum of the density on a bond between two like atoms of a non-metal or metalloid to those atoms.", "Electrons between the atoms, as in an electride, count as an atom's unless the density has a maximum there.", "The values leave out spin–orbit coupling.", "The remaining notes are on the crystal's structure and ground state.", "Without a U, r²SCAN can turn an insulating oxide or halide with moments into a metal.", "r²SCAN can give a metal moments that are too large, or that the real one lacks, and can choose the wrong order."], "caution": "The crystal's structure or ground state is in some doubt; see the notes after the results.", "values": {"mean_charges_e": {"K": 0.88, "Au": 1.26, "O": -0.85}, "mean_basin_volumes_Å3": {"K": 18.8, "Au": 17.1, "O": 13.6}}, "structure": {"origin_choice": 2, "cell": {"a": 6.518, "c": 10.119}, "sites": [["K", "4a", 0, 0.25, 0.125], ["Au", "8d", 0, 0, 0.5], ["O", "16f", 0.147, 0.0056, 0.3298]], "relaxed_in": "r²SCAN", "starting_structure": "a calculated one from the Alexandria database"}, "ground_state": {"method": "r²SCAN", "program": "our DFT code", "energy_above_hull_meV_per_atom": 0, "magnetic_order": "ferromagnetic", "kind_of_order_is_decided_in_this_method": false}, "notes_on_the_results": {"notes": ["The remaining notes are on the crystal's structure and ground state.", "The magnetic order is undecided, since the lowest states are too close to rank with confidence."]}, "run_times": {"this_property": ["Our DFT code, r²SCAN single point with Bader charges (14 atoms, 432 k-points, spin-polarised): 52 s on 16 vCPUs (Intel Xeon)."]}}